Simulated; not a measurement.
{"formula": "Ho5Ru19P12", "space_group": "P-62m", "property": "Bader charges", "method": {"name": "r²SCAN, with Bader's analysis of the density", "program": "our DFT code", "known_error": "In our tests on ten compounds of lanthanides with 4f in the core, our DFT code's charge on the lanthanide was 0.03 to 0.08 e higher than VASP's, and no other element's differed by more."}, "notes": ["Sites are numbered by element in the order of the structure's list, and are given only where an element's atoms differ by 0.05 e or more.", "A Bader charge is not an oxidation state: in a salt it's usually smaller, and in an alloy it also counts how the atoms share the space.", "Our own script averages the atoms' charges, and gives any maximum of the density on a bond between two like atoms of a non-metal or metalloid to those atoms.", "Electrons between the atoms, as in an electride, count as an atom's unless the density has a maximum there.", "The remaining notes are on the crystal's structure and ground state.", "Ho is calculated as trivalent, with its 4f electrons held in the core, so their moment and levels are left out. Its PAW file is pslibrary's, regenerated with an added f projector that was set by agreement with VASP."], "values": {"mean_charges_e": {"Ho": 1.69, "Ru": -0.18, "P": -0.41}, "charges_of_unlike_sites_e": {"Ru1": -0.86, "Ru2": 0.11, "Ru3": -0.19, "Ru4": -0.23, "Ru5": -0.17, "P1": -0.4, "P2": -0.53, "P3": -0.36}, "mean_basin_volumes_Å3": {"Ho": 14.6, "Ru": 15.4, "P": 13.6}}, "structure": {"cell": {"a": 12.425, "c": 3.954}, "sites": [["Ho", "2c", "1/3", "2/3", 0], ["Ho", "3g", 0.1835, 0, 0.5], ["Ru", "1a", 0, 0, 0], ["Ru", "3f", 0.5547, 0, 0], ["Ru", "3g", 0.7175, 0, 0.5], ["Ru", "6j", 0.1851, 0.808, 0], ["Ru", "6k", 0.1259, 0.4924, 0.5], ["P", "3f", 0.3729, 0, 0], ["P", "3f", 0.8154, 0, 0], ["P", "6k", 0.1716, 0.6942, 0.5]], "relaxed_in": "r²SCAN", "starting_structure": "a calculated one from the Materials Project"}, "ground_state": {"method": "r²SCAN", "program": "our DFT code", "energy_above_hull_meV_per_atom": 0, "magnetic_order_without_4f_moments": "none"}, "run_times": {"this_property": ["Our DFT code, r²SCAN single point with Bader charges (36 atoms, 208 k-points): 87 s on 16 vCPUs (AMD EPYC)."]}}